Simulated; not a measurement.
{"formula": "Ba3Ca2Si2N6", "space_group": "C2/c", "property": "point defect", "of": {"defect": "Ca on Ba's site", "site": ["Ba", "4e", 0, 0.0964, 0.25]}, "method": {"name": "r²SCAN supercell at one k-point, searched from several starting structures in PBEsol, relaxed in VASP, given its energies by single points in our DFT code, corrected for its size, and set against HSE06's band edges", "program": "VASP 6.6.1 for the supercells' structures, with our DFT code for their energies, our DFT code for the band edges and the permittivity, and pydefect 0.10.1 for the correction", "known_error": "This sort of defect wasn't checked systematically, but donors' levels deeper than 0.1 eV were 0.4 eV from measured ones on average, and anion vacancies' 0.6 eV, and localised holes were up to 0.8 eV too deep; formation energies were 0.5 eV off for Schottky and Frenkel pairs, nearly all in halides, and a like calculation of neutral oxygen vacancies was 0.8 eV off. All those tests but the oxygen vacancies' had VASP's energies for the supercells, and not our DFT code's. The cells weren't relaxed again in our DFT code, which would usually change the energies only slightly."}, "notes": ["N₂ is taken as no richer than at 1000 K and 1 bar, and all else is at 0 K.", "The remaining notes are on the crystal's structure and ground state.", "The gap in r²SCAN is typically 20 to 30% too narrow, by our tests."], "caution": "Some of these results are doubtful; see the notes after them.", "values": {"host_band_gap_eV": 2.63, "stable_charges": null, "transition_levels": [{"charges": "+1/0", "above_valence_band_eV": null, "below_conduction_band_eV": null}], "formation_energy_with_fermi_level_at_valence_band_top_eV": {"+2": null, "+1": 0.12, "0": 0.32}, "formation_energy_with_fermi_level_in_mid_gap_eV": 0.32, "growth_for_these_energies": {"favours_the_defect": "most", "chemical_potentials_from_elements_at_0_K_eV": {"Ca": -1.14, "Ba": -0.62}, "in_equilibrium_with": ["solid Ca₅Si₂N₆ from the Materials Project"]}, "opposite_growth": {"chemical_potentials_from_elements_at_0_K_eV": {"Ca": -1.26, "Ba": -0.39}, "in_equilibrium_with": ["N₂ gas at 1000 K and 1 bar", "solid Ba₁₂N₇ from our own calculations", "solid BaSiN₂ from the Materials Project"], "adds_to_formation_energy_eV": 0.35}, "unpaired_electrons": {"+1": 1, "0": 0}}, "structure": {"cell": {"a": 10.06, "b": 6.833, "c": 13.288, "beta": 101.51}, "sites": [["Ba", "4e", 0, 0.0964, 0.25], ["Ba", "8f", 0.0599, 0.2373, 0.9923], ["Ca", "8f", 0.152, 0.4406, 0.7174], ["Si", "8f", 0.221, 0.3511, 0.4205], ["N", "8f", 0.0637, 0.4535, 0.3707], ["N", "8f", 0.1671, 0.1036, 0.6613], ["N", "8f", 0.2126, 0.0908, 0.4461]], "relaxed_in": "r²SCAN", "starting_structure": "a calculated one from the Materials Project"}, "ground_state": {"method": "r²SCAN", "program": "our DFT code", "energy_above_hull_meV_per_atom": 0, "magnetic_order": "none"}, "notes_on_the_results": {"notes": ["Charges from +2 to −2 were calculated, in a supercell of 78 atoms whose images lie 10.1 Å apart. There, at one mean-value k-point, away from Γ, VASP relaxed 18 defect structures with PBEsol, and then, with r²SCAN, the best at each charge that the defect held. A relaxation stops, often at its first step in the second functional, once it is predicted to gain under 4 meV more in the first or 8 meV in the second, and that gain is counted. One that runs out of steps may have up to 50 meV left. The size correction (after Kumagai and Oba) uses a static permittivity of 16.4 to 19.9 by axis. Of two sites it is on the one that is lowest at a charge of 0, by 0.14 eV in PBEsol. Its other charges were started only there, and on another site its levels may differ.", "Aligned by the mean electrostatic potential, HSE06's valence-band top lies 0.53 eV below r²SCAN's, and its conduction-band bottom 0.14 eV above r²SCAN's, whose gap is 1.97 eV with the supercell's settings. Unless it is said below, a deep level stays put while those edges move, so its depth changes by that edge's shift.", "The formation energies and levels are from single points in our DFT code with r²SCAN, at the same k-point, on the structures that VASP relaxed: the perfect cell's and the defect's at charges of +2 and 0, and also as the trapped hole distorts it. The elements' energies are our DFT code's too, as the chemical potentials are. The structures, the spins, the orbitals that decide which states count and the relaxation that follows a capture are VASP's. So are r²SCAN's own gap and band edges above.", "At the level (+1/0) the hole is localised on and around one N (one with 3 Ba, 2 Ca and 1 Si neighbours), though it is at the point of spreading. Its energy is taken from the orbital that it empties, in the distorted cell with that orbital filled, since r²SCAN would spread it out, and moves with the valence-band top from r²SCAN to HSE06. In our tests holes that spread this far over their neighbours came out 0.2 to 0.3 eV too deep in a cell of the usual size.", "At a charge of 0, it has 6 N at 2.46 to 3.13 Å, where Ba had 6 N at 2.62 to 3.02 Å. At a charge of +1 the defect has the localised hole. 29% of its orbital is on one N, with 27% in all on two more N nearby. The first N's bond to Si, of 1.73 Å, lengthens by 0.01 Å, its 2 bonds to Ca, of 2.35 to 2.50 Å, lengthen by between 0.01 and 0.08 Å, and its 3 bonds to Ba, of 2.69 to 2.90 Å, lengthen by between 0.01 and 0.07 Å.", "The following capture's numbers are only for information, and aren't settled, since the carrier is loosely trapped, and in GaN such a one's emission came out 0.8 eV too low. At a charge of +1 the defect can capture an electron from the conduction-band bottom, which frees 2.43 eV. The atoms then move, by 1.6 amu^½ Å in mass-weighted distance, and give 0.38 eV to phonons, so the emission peaks at 2.05 eV. Of that relaxation, 0.20 eV is the correction for the cell's size, mostly for the ions' polarisation beyond it. The motion and its forces are only those within the cell. By the forces that set off that motion, the phonons' mean energy is 56 meV, and so the Huang–Rhys factor is 6.9. That makes the band 0.34 eV wide at half its height in the cold, and 0.39 eV at 300 K. The two states' parabolas cross 2.7 eV up, which is the classical barrier to capture without light. Any error in HSE06's gap passes into these energies.", "At a charge of +1 the hole is no deeper than so loose a carrier can come out too deep, so it may not be localised at all. An electron that might trap itself beside it wasn't sought. Only the nearest neighbours are listed, so longer bonds may be left out. HSE06 often makes so wide a gap too narrow, by a few tenths of an eV or, in the widest, by over 2 eV, so levels may lie further from one edge or both than is given, and one just inside the true gap may be missed. The edges' error also passes into the formation energies of charged states, and of those with a shallow or localised carrier.", "With two or more holes, this defect may have a lower structure than the search found, since the atoms around it can then bond or move in more ways than were tried. So the values that this is likeliest to change aren't given, and the others are for the structures that were found."]}, "run_times": {"this_property": ["Our DFT code, r²SCAN single point (26 atoms, 24 k-points): 15 s on 4 vCPUs (AMD EPYC).", "Our DFT code, HSE06 single point with band energies (26 atoms, 30 k-points, bands at 2 k-points): 3.7 min on 16 vCPUs (AMD EPYC).", "Our DFT code, r²SCAN single point with band energies (26 atoms, 42 k-points, bands at 4 k-points): 9 s on 16 vCPUs (AMD EPYC).", "Our DFT code, r²SCAN DFPT Γ-point phonons, permittivity and Born charges with their ground state (26 atoms, 36 k-points, further k-points of its own for the field's response): 2.3 min on 16 vCPUs (AMD EPYC).", "pydefect, finite-size charge corrections, 21 runs: 2 to 5 s each on 4 vCPUs, summing to 61 s.", "Our DFT code, r²SCAN single point, 4 runs (78 atoms, 1 k-point): from 34 s to 48 s on 4 vCPUs (Intel Xeon), summing to 2.5 min.", "Our DFT code, r²SCAN single point with band energies (26 atoms, 42 k-points, bands at 13 k-points): 48 s on 4 vCPUs (Intel Xeon).", "Its runs, timed or not, include those on the perfect crystal, and any on an element, but not those behind its hull of competing phases."]}}